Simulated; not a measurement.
{"formula": "CdIn2Se4", "space_group": "I-42m", "property": "band gap", "method": {"name": "HSE06, without phonons or spin–orbit coupling, but for the values that name the coupling", "program": "dft", "known_error": "In our tests on 150 semiconductors to which it gave 1 to 4 eV, HSE06 missed the measured gap by 0.3 eV on average, and was up to about 1 eV too narrow in ionic ones."}, "notes": ["The change that spin–orbit coupling makes to the gap is from HSE06 made self-consistent with it.", "In our tests on 16 gaps under 4 eV, HSE06 with the coupling was 0.2 eV narrower than measured on average, and it can be 1 eV narrower in an ionic crystal."], "values": {"band_gap_eV": 1.73, "gap_type": "direct", "valence_top_at": "Γ", "conduction_bottom_at": "Γ", "least_direct_gap_eV": 1.73, "band_gap_with_spin_orbit_eV": 1.59, "least_direct_gap_with_spin_orbit_eV": 1.59}, "measured": ["Measured on CdIn2Se4 (phase not stated): band gap 1.55 eV (298 K).", "Measured on CdIn2Se4 (α, P-42m): band gap 1.55 eV (indirect, photoconductivity).", "Measured on CdIn2Se4 (P-42m): band gap 1.55 eV (photocurrent spectral response in a photoelectrochemical cell).", "Measured on CdIn2Se4 (P-42m): smallest direct gap 1.72 eV (photocurrent spectral response in a photoelectrochemical cell).", "Measured on CdIn2Se4 (α, P-42m): smallest direct gap 1.73 eV (absorption edge).", "Measured on CdIn2Se4 (α, P-42m): smallest direct gap 1.64 eV (optical absorption)."], "structure": {"cell": {"a": 5.793, "c": 23.742}, "sites": [["Cd", "4e", 0, 0, 0.1259], ["In", "4c", 0, 0.5, 0], ["In", "4d", 0, 0.5, 0.25], ["Se", "8i", 0.222, 0.222, 0.317], ["Se", "8i", 0.2256, 0.2256, 0.5672]], "relaxed_in": "r²SCAN+rVV10", "starting_structure": "a calculated one from the Materials Cloud three-dimensional crystals database, as copied in the data set Massive Atomic Diversity"}, "ground_state": {"method": "r²SCAN+rVV10", "program": "dft", "energy_above_hull_meV_per_atom": 0, "band_gap_eV": 1.27, "magnetic_order": "none"}, "run_times": {"this_property": ["HSE06 single point with band energies, 2 runs (14 atoms, bands at 3 k-points): 19 s (9 k-points) and 96 s (75 k-points) on 16 vCPUs (Intel Xeon).", "r²SCAN+SOC single point with band energies (14 atoms, 25 k-points, with a search for the band edges over many further k-points): 24 s on 16 vCPUs (Intel Xeon).", "HSE06+SOC single point (14 atoms, 9 k-points): 94 s on 16 vCPUs (Intel Xeon).", "r²SCAN single point, 2 runs (14 atoms): 17 s (25 k-points) and 36 s (100 k-points) on 4 vCPUs (Intel Xeon).", "r²SCAN single point with band energies, 2 runs (14 atoms, 25 k-points): 22 s (bands at 3 k-points) and 63 s (bands at 39 k-points) on 4 vCPUs (Intel Xeon).", "Together these used 71 vCPU-minutes."]}}